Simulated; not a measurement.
{"formula": "Cr", "space_group": "Im-3m", "property": "relaxed structure and ground state", "method": {"name": "B3LYP", "program": "dft", "in_general": "The crystal is relaxed with density functional theory in a plane-wave PAW code, using B3LYP, a hybrid functional that was fitted to molecules, with a fifth of exact exchange, with spin. DFT starts from a learned potential's guess (PET-MAD or PET-OMat) where that lies near the starting structure, and from the starting structure too where the guess goes far. A few collinear magnetic orders are tried wherever a moment survives, and the relaxation keeps the starting symmetry unless such an order lowers it. All this is at 0 K, for perfectly ordered crystals, without zero-point energy, spin–orbit coupling, a Hubbard U or long-range dispersion forces. Here r²SCAN relaxes each crystal first and searches its magnetic orders. B3LYP then relaxes it again on a coarser k-mesh, and its energy is corrected to the usual mesh by the change that r²SCAN shows between the two. In HSE06, where we tested it, that leaves an error of about 2 meV per atom in an insulator, and up to 20 in a metal. Where both functionals give a crystal no moments and a gap of over 0.15 eV, and r²SCAN shows that the coarser mesh displaces its structure, that is corrected in the same way.", "caveats": ["In a magnetic alloy or element, B3LYP has several states of the d orbitals, and one of lower symmetry may lie below this one. In our tests in HSE06 one did in four of eight such metals, by 0.04 to 0.21 eV per atom."]}, "notes": ["In a magnetic alloy or element, B3LYP has several states of the d orbitals, and one of lower symmetry may lie below this one. In our tests in HSE06 one did in four of eight such metals, by 0.04 to 0.21 eV per atom.", "B3LYP began from r²SCAN's result, and ran on a coarser k-mesh. Its energy is corrected to the usual mesh by the change that r²SCAN shows between the two, which in a metal leaves it uncertain by 5 to 20 meV per atom."], "caution": "Some of these results are doubtful; see the notes after them.", "values": {"volume_Å3_per_atom": 14.28, "density_g_per_cm3": 6.05, "formation_energy_eV_per_atom": 0.001, "magnetic_order": "antiferromagnetic", "net_spin_moment_μB_per_formula_unit": 0.0, "largest_atomic_spin_moment_μB": 3.09}, "structure": {"cell": {"a": 3.057}, "sites": [["Cr", "2a", 0, 0, 0]], "relaxed_in": "B3LYP", "starting_structure": "a measured one from the Crystallography Open Database", "before_relaxation": {"space_group": "Im-3m", "cell": {"a": 2.884}, "sites": [["Cr", "2a", 0, 0, 0]]}}, "measured": ["Measured at an unlisted temperature: a = 2.884 Å (National Bureau of Standards (U.S.), Circular 539, 5, 1955; COD 5000220). The relaxed volume is 19.1% larger."], "notes_on_the_results": {"notes": ["Relaxed Cr: space group Im-3m, 1 atom in the primitive cell, 14.28 Å³ per atom, 6.05 g/cm³", "Neighbours: Cr has 14 Cr (8 at 2.65 and 6 at 3.06 Å).", "Formation energy: 0.001 eV per atom, from antiferromagnetic bcc Cr (space group Im-3m).", "Magnetism: antiferromagnetic, with no net moment. Spins are opposed in all of the Cr–Cr pairs at 2.65 Å and in none at 3.06 Å. The spins form alternating (100) layers, 1.5 Å apart. The moments within atomic spheres, whose radii are about 0.4 of each atom's shortest bond and so grow with it, are Cr ±3.09 μB. This order is the lowest that a search in r²SCAN found from 12 collinear starts. In r²SCAN itself, the best order with opposed spins lies 260 meV per Cr below parallel spins.", "r²SCAN had relaxed the crystal to 12.99 Å³ per atom.", "Band gap (B3LYP): not settled. The run ends with no gap, but an unscreened hybrid keeps a slight overlap of bands that its start had, so a gap of a few tenths of an eV isn't ruled out."]}, "run_times": {"this_calculation": ["r²SCAN single point, 18 runs: from 1 s (1 atom, 17×17×17 k-mesh, light settings) to 43 s (2 atoms, 2,916 k-points, spin-polarised, light settings) on 4 vCPUs (AMD EPYC), summing to 3.2 min.", "r²SCAN relaxation, 4 runs: from 5 s (1 atom, 20×20×20 k-mesh, 4 steps) to 32 s (2 atoms, 8,788 k-points, spin-polarised, 5 steps) on 4 vCPUs (AMD EPYC), summing to 71 s.", "B3LYP single point, 2 runs (2 atoms, 2,048 k-points, spin-polarised): 2.3 to 2.4 min each on 16 vCPUs (Intel Xeon).", "B3LYP relaxation (2 atoms, 2,048 k-points, spin-polarised, 5 steps): 6.8 min on 16 vCPUs (Intel Xeon).", "Together these used 3.3 vCPU-hours."]}}